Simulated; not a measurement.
{"formula": "YPtGe2", "space_group": "Immm", "property": "vacancy", "of": {"defect": "Ge vacancy", "site": ["Ge", "8l", 0, 0.3496, 0.2014], "charge": 0}, "method": {"name": "r²SCAN supercell, relaxed in a fixed cell", "program": "dft", "known_error": "In 25 pure metals the vacancy's energy was 0.3 eV from the measured one on average and up to 1.1 eV off; no alloy or metallic compound was checked, and of magnetic compounds only two oxides, whose O vacancies were 0.3 and 0.9 eV too high."}, "notes": ["It is in a supercell of 48 atoms that repeats every 9.5 Å.", "In the compound the chemical potential of Ge is at most its element's, and wherever it is lower, the vacancy costs less by as much.", "An element's sites are numbered in the order in which the structure lists them.", "The values leave out spin–orbit coupling."], "values": {"formation_energy_with_its_atom_put_in_its_element_eV": 1.03, "the_same_with_no_atom_moved_eV": 1.71, "element_as": "Ge (space group Fd-3m)", "change_of_net_moment_muB": 0.0}, "structure": {"cell": {"a": 4.323, "b": 8.699, "c": 16.436}, "sites": [["Y", "4g", 0, 0.2381, 0], ["Y", "4i", 0, 0, 0.2008], ["Pt", "8l", 0, 0.2474, 0.3518], ["Ge", "4i", 0, 0, 0.4275], ["Ge", "4j", 0.5, 0, 0.0739], ["Ge", "8l", 0, 0.3496, 0.2014]], "relaxed_in": "r²SCAN", "starting_structure": "a calculated one from the Materials Project"}, "ground_state": {"method": "r²SCAN", "program": "dft", "energy_above_hull_meV_per_atom": 0, "magnetic_order": "none"}, "notes_on_the_results": {"notes": ["Of the sites that DFT relaxed, the cheapest is Ge3.", "Relaxing moves the nearest atoms: 3 Pt by 0.14 Å outwards on average; 1 Ge by 0.10 Å inwards. The distances that shorten by 0.4 Å or more, to under 3.6 Å, are 2 Ge–Ge from 3.30 to 2.79 Å and 1 Ge–Ge from 4.32 to 3.31 Å.", "A learned potential (PET-OMat) gave DFT its first guesses, and found no other low minimum by pushing the atoms around this vacancy. From the undistorted crystal, DFT reached the same energy. Also relaxed: Ge1, 0.25 eV higher (its largest move is Ge's 0.34 Å); Ge2, 1.46 eV higher (its largest move is Ge's 0.39 Å). That comparison is only on the relaxation's coarser k-points."]}, "run_times": {"this_property": ["The learned potential PET-OMat, relaxations of a supercell with a vacancy (47 atoms, 3 defect positions): 61 s on 16 vCPUs (AMD EPYC).", "r²SCAN relaxation in a fixed cell, 7 runs (3×3×3 k-mesh): from 75 s (47 atoms, 6 steps) to 1.9 min (47 atoms, 8 steps) on 16 vCPUs (AMD EPYC), summing to 11 min.", "r²SCAN single point, 17 runs: from 39 s (47 atoms, 3×3×3 k-mesh) to 3.5 min (47 atoms, 168 k-points) on 16 vCPUs (AMD EPYC), summing to 26 min.", "r²SCAN single point (16 atoms, 81 k-points): 33 s on 4 vCPUs (AMD EPYC).", "Together these used 10 vCPU-hours.", "Its runs, timed or not, include those on the perfect crystal, but not any shared ones behind its element's energy."]}}